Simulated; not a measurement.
{"formula": "Rb3LaBi2S6", "space_group": "C2/m", "property": "spin–orbit splittings at the band edges", "method": {"name": "r²SCAN with spin–orbit coupling", "program": "dft", "known_error": "In our tests on 11 semiconductors with no atom heavier than tellurium, r²SCAN's split-off energies were typically 5% under the measured ones (in Carrier and Wei, arXiv:cond-mat/0403409), while its gaps are usually too narrow, and its spin splittings have had only one test against measurement (Sakano et al., arXiv:1205.3005)."}, "notes": ["The bands, and so the gap, were made self-consistent with spin–orbit coupling, with no atom moved.", "The crystal has an inversion, which with time reversal keeps every level twofold, so no band's spins are split.", "Coordinates of k are in the reciprocal axes of the conventional cell.", "The remaining notes are on the crystal's structure and ground state.", "Without spin–orbit coupling, the gap in r²SCAN+rVV10 of a compound of Pb, Bi or Po can be far wider than the real one, as it is in PbTe and Bi₂Te₃.", "With spin–orbit coupling a gap in r²SCAN+rVV10 is usually too narrow, so it needn't be nearer the real one than the gap without."], "structure": {"cell": {"a": 7.254, "b": 12.572, "c": 8.007, "beta": 107.61}, "sites": [["Rb", "2a", 0, 0, 0], ["Rb", "4g", 0, 0.333, 0], ["La", "2d", 0, 0.5, 0.5], ["Bi", "4h", 0, 0.1666, 0.5], ["S", "4i", 0.2289, 0, 0.7024], ["S", "8j", 0.2366, 0.3307, 0.7023]], "relaxed_in": "r²SCAN+rVV10", "starting_structure": "a calculated one from the Alexandria database"}, "values": {"r²SCAN_gap_without_the_coupling_eV": 2.59, "r²SCAN_gap_with_the_coupling_eV": 1.98, "valence_top_at": "near k = (0.05, 0.01, −0.28)", "conduction_bottom_at": "zone-boundary point k = (0, 0, 0.5)", "valence_spin_splitting_meV": 0, "valence_spin_splitting_coefficient_α_eV_Å": 0, "conduction_spin_splitting_meV": 0, "conduction_spin_splitting_coefficient_α_eV_Å": 0}, "ground_state": {"method": "r²SCAN+rVV10", "program": "dft", "energy_above_hull_meV_per_atom": 0, "magnetic_order": "none"}, "notes_on_the_results": {"notes": ["Without the coupling, neither edge is a threefold level that lies clear of the other bands, so no split-off energy is given."]}, "run_times": {"this_property": ["r²SCAN single point, 2 runs (12 atoms): 9 s (30 k-points) and 26 s (108 k-points) on 4 vCPUs (Intel Xeon).", "r²SCAN single point with band energies (12 atoms, 30 k-points, bands at 76 k-points): 8 s on 16 vCPUs (Intel Xeon).", "r²SCAN single point with band energies (12 atoms, 30 k-points, bands at 23 k-points): 15 s on 4 vCPUs (Intel Xeon).", "r²SCAN+SOC single point with band energies (12 atoms, 30 k-points, with a search for the band edges over many further k-points): 15 s on 16 vCPUs (AMD EPYC).", "Together these used 9.5 vCPU-minutes."]}}